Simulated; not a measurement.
{"formula": "BaSrCaSeO6", "space_group": "F-43m", "property": "refractive index and optical absorption", "method": {"name": "r²SCAN by independent particles, moved to HSE06's gap, without excitons, local fields, phonons or spin–orbit coupling", "program": "dft", "known_error": "In our tests on 54 crystals with direct gaps over 1.2 eV, it missed the refractive index measured below the gap by 3% on average, while Abbe numbers were about a quarter too high, and absorption near the edge was often only half the measured."}, "notes": ["The remaining notes are on the crystal's structure and ground state.", "The gap in r²SCAN is typically 20 to 30% too narrow, by our tests."], "caution": "The crystal's structure or ground state is in some doubt; see the notes after the results.", "values": {"refractive_index_at_long_wavelengths": 1.89, "electronic_permittivity": 3.56, "refractive_index_at_589_nm": 1.91, "abbe_number": 50, "onset_of_direct_absorption_at_1_per_μm_eV": 5.27, "onset_above_band_gap_eV": 0.8, "onset_of_direct_absorption_at_10_per_μm_eV": 6.0, "direct_absorption_at_589_nm_per_μm": 0, "efficiency_of_an_ideal_solar_cell_0.5_μm_thick_by_direct_absorption_percent": 0.0}, "structure": {"cell": {"a": 8.111}, "sites": [["Ba", "4a", 0, 0, 0], ["Sr", "4b", 0.5, 0.5, 0.5], ["Ca", "4c", 0.25, 0.25, 0.25], ["Se", "4d", 0.75, 0.75, 0.75], ["O", "24g", 0.5273, 0.25, 0.25]], "relaxed_in": "r²SCAN", "starting_structure": "a calculated one from the Materials Project"}, "ground_state": {"method": "r²SCAN", "program": "dft", "energy_above_hull_meV_per_atom": 10, "magnetic_order": "none"}, "notes_on_the_results": {"notes": ["Every transition is moved up by 1.20 eV, which makes the least direct gap 4.47 eV, as in HSE06. That is also its band gap.", "The transition across r²SCAN's least direct gap, at Γ, is forbidden or nearly so: its Kane energy 2|p|²/m is under 0.01 eV. The first transition at that point whose mean Kane energy is 1 eV or more lies 0.80 eV higher.", "Direct absorption that is under 1 per μm, but can still matter in a thick piece, begins at the least direct gap of 4.47 eV.", "Up to 11 eV, the mean ε₂, smoothed, has peaks of 1.5 at 6.4 eV and 5.6 at 9.4 eV.", "The onsets share the error of HSE06's gap. In our tests on crystals other than halides to which it gave 4 to 6 eV, HSE06 missed 14 measured band gaps by 0.4 eV on average, nearly always too narrow, and 28 edges of absorption by as much, either way.", "The remaining notes are on the crystal's structure and ground state.", "Learned potentials relaxed some other structures of this formula and put them higher, and DFT didn't calculate them, so one may still be lower."]}, "run_times": {"this_property": ["HSE06 single point with band energies (10 atoms, 4×4×4 k-mesh, bands at 1 k-point): 15 s on 16 vCPUs (AMD EPYC).", "r²SCAN single point with independent-particle optics, 2 runs (10 atoms, 5×5×5 k-mesh): 8 s (1 k-point for the optics, 32 empty bands) and 58 s (45 empty bands) on 4 vCPUs (AMD EPYC).", "Together these used 8.4 vCPU-minutes."]}}